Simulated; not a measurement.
{"series": "The residual resistivity of CuAl2 (θ phase) with N between the sites", "what_changes": "their number", "about": "These values are gathered from the members' own records, and the series may have further members that aren't given here. A pair of members is compared in the methods that have both. The methods disagree on it if two put it in opposite orders, each by more than any stated margin, and it's otherwise too close to tell if one is within that margin. Signs are counted likewise. A percentage is null where the mean size is within the margin. Agreement between methods doesn't show that they're right.", "quantities": [{"quantity": "the residual resistivity, in µΩ·cm", "methods_and_checks": ["The Kubo–Greenwood formula on plane-wave DFT in VASP, with our own extrapolation from an added scattering rate η to none, in three random supercells of about 200 sites, with their atoms at rest after relaxations by a learned potential and then PBEsol. That potential alone chose the place between the sites. The cells' scatter leaves a value unsure by several per cent or more, in all the methods alike, so close members' order is unsure. We didn't calculate whether a crystal would hold so much disorder. We compared about 680 of our results with about 3 defects for each 100 sites, in PBEsol, with the dilute limit by another method and program, which they needn't match exactly. In hosts with ample carriers, about 530 defects with no spin gave a median of 0.99 times that limit, with four fifths between 0.78 and 1.22 times, and all between 0.3 and 2.5. Another 70 weak scatterers, whose limit is under 5 µΩ·cm, gave 0.8 to 2.3 times, and 34 that were run with spin 0.2 to 1.9. In semimetals and other hosts with few carriers, 46 gave 0.1 to 3.3 times. That leaves out the cases that we call unresolved and ten whose guests lay in another place, and no larger amount was compared. The functionals share these errors, so their spread is no bound on them. This method narrowly passed its lab check on crystals. r²SCAN (or PBEsol, for three with moments) was off by a factor of 1.32 on average, where our limit for passing is 1.35, against the measured residual resistivities of 21 crystals with 2 to 26% of vacancies or solutes. It gave 0.6 to 1.3 times the measured value, but 3.5 times for one nitride whose perfect crystal is unstable. It put in the right order all ten pairs that differ only in amount, and whose measured values differ by over 20%. None had interstitials or exchanged atoms, and none was of NiAl, TiN, Ru, Mo, Rh or Ir."], "members": [{"member": "2.9 for each 100 of all its sites", "r²SCAN": 27.5, "PBEsol": 26.3, "LDA": 25.7}, {"member": "6.2 for each 100 of all its sites", "r²SCAN": 55.9, "PBEsol": 52.7, "LDA": 51.7}, {"member": "11.9 for each 100 of all its sites", "note": "A cell changed its shape by 3%, which a film's surroundings might not allow.", "r²SCAN": 79.6, "PBEsol": 80.1, "LDA": 80.0}], "agreement": {"margin": 2.0, "all methods": {"on_each_member's_sign": {"agree": 3, "disagree": 0}, "on_each_pair's_order": {"agree": 3, "disagree": 0}}, "PBEsol against r²SCAN": {"on_each_member's_sign": {"agree": 3, "disagree": 0}, "on_each_pair's_order": {"agree": 3, "disagree": 0}, "mean_difference": -1.3, "mean_absolute_difference_as_percent_of_the_mean_size": 3.0, "mean_absolute_difference_in_changes_between_members_as_percent_of_their_mean_size": 7.1}, "LDA against r²SCAN": {"on_each_member's_sign": {"agree": 3, "disagree": 0}, "on_each_pair's_order": {"agree": 3, "disagree": 0}, "mean_difference": -1.87, "mean_absolute_difference_as_percent_of_the_mean_size": 3.9, "mean_absolute_difference_in_changes_between_members_as_percent_of_their_mean_size": 8.8}}}]}